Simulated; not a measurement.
{"film": "amorphous In–Ga–Zn oxide (In:Ga:Zn = 1:1:2)", "defect": "an oxygen vacancy", "method": "Plane-wave PAW DFT in VASP 6.6.1, with the potentials In_d, Ga_d_GW, Zn, O and H, at 450 eV, in a periodic amorphous cell of about 72 metal atoms, made self-consistent at the one k-point (¼, ¼, ¼). Each run begins with a rough one in PBEsol, which in a charged cell gives a BRMIX warning, as it starts from neutral atoms. Every run is a single point at a structure that r²SCAN relaxed in our DFT code, in a cell that a learned potential had quenched. A defect's structure is a minimum from a search about one site. It needn't be the lowest there, nor its charge the stable one. The cell has one defect for about 100 O, and a uniform background cancels any charge. Its O are matched to the perfect film's by the least movement, which also names any vacant site, and a distance from the defect is from the nearest of that site and its H. r²SCAN and LAK are meta-GGAs, and HSE06 is a screened hybrid. A shift is a core electron's binding energy, as XPS sees it, less its element's mean in the perfect cell. An initial-state shift has no hole, and is that of the depth of r²SCAN's 1s level, for the metals too. A shift with the hole comes from the cost in total energy of taking an electron from one atom's O 1s, In 3d, Ga 2p or Zn 2p shell and out of the cell, while the valence electrons relax, without spin, and the atoms and the other core electrons are held. That cost less the 1s level's depth is set against its mean over eight O, or two atoms of that metal, drawn at random from the perfect cell, and the difference is added to the initial-state shift. A defect's cell is aligned with the perfect one on the levels of the half of the atoms that lie furthest from the defect. The atoms described are any hydroxyl's O, the nearest metal to any H on metal and, where electrons are trapped, the nearby metal or pair of metals whose spheres gain most s electrons in r²SCAN. Beside an H, those must also match the metals that hold the electrons in our DFT code. If that leaves no O or no metal, the most changed one is added, which is that within 4 Å whose 1s level the defect moves most, up or down. In, Ga and Zn count as bonded to O within 2.65, 2.35 and 2.5 Å, and to H within 2.45, 2.2 and 2.25, and H to O within 1.3.", "film's_making": "The film is modelled by 8 cubic, periodic and stoichiometric cells of 162 atoms, with no surface and no hydrogen of their own. A learned potential cooled each from a melt, at 30 K/ps from 1,900 to 700 K, at no pressure. Most compositions were cooled more slowly, but those like this one then tend to crystallise. r²SCAN relaxed the cells to zero pressure, though a cube keeps a shear stress of about 1 GPa, and aged them: it put a vacancy (neutral, and +2) or a proton at each O, or a hydride beside each metal atom, relaxed, undid that and relaxed again, and kept any form that was over 0.04 eV lower with no O–O or metal–metal bond. A wider search can still find lower ones. A sputtered or ALD film isn't made so, and its structure may differ.", "known_errors": "An initial-state shift can have the wrong sign beside a defect: in our first 450 or so defects, r²SCAN's hole added 0.4 to 1.0 eV at a hydroxyl, and took 0.3 to 1.0 eV from a metal with trapped electrons, 0.2 ± 0.1 from a hydride's metal and 0.1 ± 0.2 from an O beside a vacancy. Beside a charged defect that was alone, with no free carriers, the shifts would be roughly 0.2 eV higher for each positive charge and lower for each negative one, which can be 100% of them, and that isn't added. The few drawn atoms leave the zero of the shifts with a hole unsure by about 0.04 eV, or 8% of a shift of 0.5 eV. In five defects' cells, a cutoff of 600 eV or four k-points moved r²SCAN's shifts by at most 0.01 eV, or 2% of their mean size. Between gases, such shifts were within about 5% of those of PySCF with all electrons, though each metal had only two or three gases. No larger cell was tried, and no second code has repeated a film.", "lab_check": "Against hydroxyls' measured O 1s shifts in eight crystalline hydroxides and oxyhydroxides, r²SCAN's were 14% (0.16 eV) off on average, mostly too small, which passes our bar of 25%. LAK's and HSE06's were 12% off. In amorphous InGaZnO₄, ZnGa₂O₄ and ZnAl₂O₄, seven separations of O 1s from a metal's line, less the same in that metal's own oxide, were 92% (0.23 eV) off in r²SCAN, which misses that bar, though the sources themselves scatter by 0.1 to 0.3 eV. The shifts of metal–metal bonds in GaSe and InSe had the right sign and were 33% too small, but are too few for a test. No shift at a vacancy or a hydride was checked.", "series": "XPS shifts: oxygen vacancies in amorphous In–Ga–Zn oxide (In:Ga:Zn = 1:1:2)", "cell": {"name": "cell 7, site 89", "atoms_with_no_defect": "In18 Ga18 Zn36 O90", "side_Å": 12.91, "film's_density_g/cm³": 5.67}, "charge": "0", "metals_about_the_vacant_site_in_the_perfect_film": "In2Ga", "atoms_within_4_Å_of_the_defect_or_described_below,_by_their_numbers_in_this_cell,_xyz_in_Å": "the vacant site: 0.00 0.00 0.00; Ga 27: -1.48 -0.17 0.42; In 17: 0.83 1.26 0.75; In 6: 0.41 0.04 -2.18; O 117: -1.62 -0.40 -1.70; O 75: 1.68 1.57 -1.47; O 151: -2.07 -2.01 0.36; O 83: -2.72 1.27 0.21; O 132: -1.97 -0.22 2.33; O 135: 0.73 0.70 2.92; O 99: 1.11 -2.00 -2.11; O 76: -0.39 3.06 0.56; O 91: 2.91 0.99 1.09; Ga 23: -0.46 -0.64 3.25; Ga 19: -1.93 2.85 -0.41; O 149: 0.08 -2.39 2.58; Zn 51: -2.74 -1.97 -1.44; Ga 30: -1.21 -3.16 1.49; O 80: -1.64 2.51 -2.21; Zn 62: -2.95 1.05 -2.20; Zn 37: 3.25 -0.67 2.14; In 9: 0.09 -3.64 -1.58", "atoms": [{"line": "O 1s of atom 151", "is": "the most changed O within 4 Å", "neighbours_(and_how_many_O_each_metal_has)": "Ga at 1.82 Å (4 O), Zn at 1.93 Å (4 O), Ga at 1.93 Å (4 O)", "from_the_defect_Å": 2.91, "in_the_perfect_film": "Ga at 1.85 Å (4 O), Ga at 1.87 Å (4 O), Zn at 1.90 Å (4 O)", "moved_from_there_Å": 0.16, "initial-state_shift_in_r²SCAN_eV": 0.09, "of_which_the_change_from_the_perfect_film_eV": -0.47, "shift_with_the_hole_eV": {"r²SCAN": 0.19, "LAK": 0.2, "HSE06": 0.21}}, {"line": "In 3d of atom 17", "is": "a metal with a share of the trapped electrons", "neighbours": "O at 2.13, 2.18, 2.24 and 2.39 Å; nearest metal Ga at 2.73 Å", "from_the_defect_Å": 1.68, "in_the_perfect_film": "O at 2.10, 2.10, 2.13, 2.26, 2.33 and 2.54 Å; nearest metal Zn at 3.22 Å", "moved_from_there_Å": 0.45, "s_electrons_gained_in_r²SCAN": 0.12, "initial-state_shift_in_r²SCAN_eV": 0.27, "of_which_the_change_from_the_perfect_film_eV": 0.25, "shift_with_the_hole_eV": {"r²SCAN": -0.3, "LAK": -0.29, "HSE06": -0.33}}], "other_atoms_within_4_Å": {"columns": "the atom (and its neighbours), its distance from the defect in Å, its initial-state shift in r²SCAN, and the change in that from the perfect film, in eV", "rows": ["Ga 27 (4 O) 1.55 0.10 0.07", "In 6 (4 O, was 5 O) 2.22 0.36 0.27", "O 117 (InGaZn2, was InZn3) 2.39 0.15 -0.05", "O 75 (In2Zn2) 2.72 -0.06 0.12", "O 83 (Ga2Zn2, was Ga2Zn) 3.01 -0.16 -0.24", "O 132 (Ga2Zn) 3.06 -0.46 -0.35", "O 135 (InGaZn) 3.09 -0.33 -0.11", "O 99 (In3) 3.12 0.05 0.16", "O 76 (InGaZn) 3.14 -0.04 -0.12", "O 91 (In2Zn2) 3.26 0.01 0.19", "Ga 23 (4 O) 3.35 -0.17 -0.16", "Ga 19 (4 O) 3.47 -0.21 -0.14", "O 149 (InGa2Zn) 3.52 0.17 -0.02", "Zn 51 (4 O) 3.67 0.70 0.02", "Ga 30 (4 O) 3.70 0.25 -0.11", "O 80 (InGaZn) 3.72 -0.30 -0.41", "Zn 62 (5 O, was 3 O) 3.83 0.04 -0.57", "Zn 37 (4 O) 3.94 0.06 0.06", "In 9 (4 O) 3.97 0.43 0.09"]}, "initial-state_shifts_in_r²SCAN_of_the_cell's_89_O": {"mean_change_from_the_perfect_film_of_the_11_within_4_Å_eV": -0.12, "greatest_eV": {"here": 1.19, "at_the_same_sites_in_the_perfect_film": 0.88}, "number_over_+0.8_eV": {"here": 5, "at_the_same_sites_in_the_perfect_film": 2}}, "mean_seconds_for_one_hole_on_16_vCPUs,_with_the_last_two_starting_from_r²SCAN's_orbitals": {"the start in PBEsol": 222, "r²SCAN": 392, "LAK": 469, "HSE06": 2357}, "run_times": ["r²SCAN ground state, with core levels and field gradients, in VASP, 2 runs (161 to 162 atoms): 546 to 710 s each on 16 vCPUs (AMD EPYC).", "single points with a core hole in r²SCAN, then LAK, then HSE06, in VASP, 2 runs (161 atoms): 2,727 to 4,154 s each on 16 vCPUs (AMD EPYC, Intel Xeon).", "LAK ground state, with core levels and field gradients, in VASP (161 atoms): 825 s on 16 vCPUs (AMD EPYC).", "HSE06 ground state, with core levels and field gradients, in VASP (161 atoms): 3,280 s on 16 vCPUs (AMD EPYC)."]}